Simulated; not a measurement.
{"formula": "FrRbTe5", "space_group": "Cm", "property": "relaxed structure and formation energy", "method": {"name": "r²SCAN+rVV10", "program": "dft", "known_error": "On compounds with a large volume per atom in our tests, it missed measured formation enthalpies by 0.06 eV per atom and volumes by 1.7% on average."}, "notes": ["A learned potential took the relaxation's first steps, and DFT finished it. No distortion of lower symmetry was looked for, except any that an order of spins or orbitals brings, so the crystal may be unstable against one.", "The values with spin–orbit coupling rest on a further run, with no atom moved. All the others leave it out.", "The hull is built from a list of measured and predicted phases of these elements, in the same method. Most of those were relaxed by a learned potential and then loosely by DFT, which in a few left the potential's cell as it was.", "A label such as Te1 counts that element's sites, in the structure's order.", "The formation energy is relative to bcc Fr (a calculated form, as the solid has never been made), bcc Rb and trigonal Te.", "Our list of phases has no other structure of this formula, so none was compared.", "Nearly all the compounds of Fr from which the hull is built are copies of like elements' compounds, so a missing competing phase is likelier than usual.", "Francium has no stable isotope, so this crystal is radioactive.", "Without spin–orbit coupling, a narrow gap in r²SCAN+rVV10 of a compound of Sb, Te, Hg or Tl can be too wide as well as too narrow."], "caution": "Some of these results are doubtful; see the notes after them.", "values": {"formation_energy_eV_per_atom": -0.637, "energy_above_hull_meV_per_atom": 8, "band_gap_eV": 0.63, "gap_is_direct": false, "least_direct_gap_eV": 0.87, "density_g_per_cm3": 5.47, "volume_Å3_per_atom": 41.04, "magnetic_order": "none", "formation_energy_with_spin_orbit_eV_per_atom": -0.636, "band_gap_with_spin_orbit_eV": 0.54, "least_direct_gap_with_spin_orbit_eV": 0.82, "dimensions_of_bonding": 3, "is_polar": true, "nearest_neighbours_Å": {"Te–Te": 2.79, "Rb–Te": 3.81, "Fr–Te": 3.83}, "neighbours": {"Fr": "9 Te at 3.83 to 4.01 Å [4 more Te at 4.87 to 4.98 Å]", "Rb": "9 Te at 3.81 to 3.93 Å", "Te1": "4 Te (2 at 3.03 and 2 at 3.08 Å), 1 Fr at 3.90 Å and 1 Rb at 3.90 Å", "Te2": "2 Te at 2.79 and 3.03 Å (104° apart), 2 Rb at 3.81 and 3.92 Å and 2 Fr at 3.88 and 4.01 Å", "Te3": "2 Te at 2.79 and 3.08 Å (101° apart), 2 Fr at 3.83 and 3.91 Å and 2 Rb at 3.87 and 3.93 Å"}, "lowest_mixture_of_other_formulas": [{"formula": "Fr2Te5", "space_group": "Cmcm", "share_of_atoms": 0.5, "formation_energy_eV_per_atom": -0.648, "structure_is_by_analogy": true}, {"formula": "Rb2Te5", "space_group": "C2/m", "share_of_atoms": 0.5, "formation_energy_eV_per_atom": -0.642, "structure_is_from": "the Materials Project"}], "energy_above_that_mixture_meV_per_atom": 8}, "structure": {"cell": {"a": 12.064, "b": 9.336, "c": 5.774, "beta": 117.94}, "sites": [["Fr", "2a", 0, 0, 0], ["Rb", "2a", 0.36, 0, 0.718], ["Te", "2a", 0.6794, 0, 0.3612], ["Te", "4b", 0.0899, 0.2693, 0.6036], ["Te", "4b", 0.2745, 0.2637, 0.1271]], "relaxed_in": "r²SCAN+rVV10", "before_relaxation": {"source": "a guess, made by putting other elements into another crystal's structure, with its cell estimated from like compounds, by learned potentials and a fit to DFT's volumes", "space_group": "Cm", "cell": {"a": 11.975, "b": 9.538, "c": 5.859, "beta": 117.45}, "sites": [["Fr", "2a", 0, 0, 0], ["Rb", "2a", 0.3566, 0, 0.7227], ["Te", "2a", 0.6777, 0, 0.3642], ["Te", "4b", 0.0867, 0.2704, 0.6053], ["Te", "4b", 0.2729, 0.2661, 0.125]]}}, "notes_on_the_results": {"notes": ["With a gap as narrow as this crystal's, r²SCAN+rVV10 can put the wrong valley lowest, as it does in Ge.", "The relaxed crystal is itself among the listed phases, one built by analogy with a form of CsRbTe₅.", "No moments survive from a start with parallel spins.", "The band gap is indirect, from Γ to a point near k = (1, 0.33, −0.5). The least direct gap lies at Γ. Here k is in the reciprocal axes of the conventional cell."]}, "run_times": {"relaxation_and_ground_state": ["The learned potential PET-MAD, first guess at the structure, which DFT may not use (7 atoms): 13 s on 4 vCPUs (AMD EPYC).", "r²SCAN+rVV10 single point, 2 runs (7 atoms): 39 s (45 k-points) and 1.7 min (32 k-points, spin-polarised) on 4 vCPUs (Intel Xeon).", "r²SCAN+rVV10 relaxation, 2 runs (7 atoms): 95 s (147 k-points, 5 steps) and 3.1 min (75 k-points, 12 steps) on 16 vCPUs (Intel Xeon).", "r²SCAN+rVV10 single point with band energies, 2 runs (7 atoms, 105 k-points): 35 s (bands at 47 k-points) and 42 s (bands at 171 k-points) on 16 vCPUs (Intel Xeon).", "r²SCAN+rVV10+SOC single point with band energies (7 atoms, 45 k-points, bands at 10 k-points): 59 s on 16 vCPUs (Intel Xeon).", "Together these used 2.0 vCPU-hours."]}}